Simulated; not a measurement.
{"formula": "Rb2SbBr5", "space_group": "I4mm", "property": "refractive index and optical absorption", "method": {"name": "r²SCAN+rVV10 by independent particles, moved to HSE06's gap, without excitons, local fields, phonons or spin–orbit coupling", "program": "dft", "known_error": "In our tests on 54 crystals with direct gaps over 1.2 eV, it missed the refractive index measured below the gap by 3% on average, while Abbe numbers were about a quarter too high, and absorption near the edge was often only half the measured."}, "notes": ["The onsets share the error of HSE06's gap. In our tests on 31 oxides and halides of Zn, Cd, Ga, In, Ge, Sn or Sb, HSE06's gap was nearly always narrower than the measured one, by 0.55 eV on average.", "Coordinates of k are in the reciprocal axes of the conventional cell.", "The remaining notes are on the crystal's structure and ground state.", "The gap of a halide in r²SCAN+rVV10 is typically 25 to 35% too narrow, by our tests."], "caution": "Some of these results are doubtful; see the notes after them.", "structure": {"cell": {"a": 7.918, "c": 9.266}, "sites": [["Rb", "4b", 0, 0.5, 0], ["Sb", "2a", 0, 0, 0.2363], ["Br", "2a", 0, 0, 0.5075], ["Br", "8c", 0.2484, 0.2484, 0.2516]], "relaxed_in": "r²SCAN+rVV10", "starting_structure": "a calculated one from the Alexandria database"}, "values": {"refractive_index_at_long_wavelengths": 1.94, "electronic_permittivity": 3.75, "refractive_index_at_589_nm": 2.02, "refractive_index_at_589_nm_by_polarisation": {"across c": 2.09, "along c": 1.87}, "birefringence_at_long_wavelengths": 0.18, "birefringence_at_589_nm": 0.228, "abbe_number": 14, "onset_of_direct_absorption_at_1_per_μm_eV": 3.69, "onset_above_band_gap_eV": 0.28, "onset_of_direct_absorption_at_10_per_μm_eV": 3.76, "direct_absorption_at_589_nm_per_μm": 0, "efficiency_of_an_ideal_solar_cell_0.5_μm_thick_by_direct_absorption_percent": 0.5}, "ground_state": {"method": "r²SCAN+rVV10", "program": "dft", "energy_above_hull_meV_per_atom": 27, "magnetic_order": "none"}, "notes_on_the_results": {"notes": ["Every transition is moved up by 0.55 eV, which makes the least direct gap 3.69 eV, as in HSE06. The band gap in HSE06 is 3.41 eV, and without phonons nothing is absorbed between the two.", "The transition across r²SCAN+rVV10's least direct gap, at the zone-boundary point k = (0.5, 0, 0.5), is allowed: its Kane energy 2|p|²/m is 1.65 eV, as a mean over polarisations (2.4 across c and 0.11 along c).", "The polarisations' onsets lie close together: their spread, from where one reaches 1 per μm to where all do, is 0.04 eV.", "Up to 11 eV, the mean ε₂, smoothed by 0.1 eV, has 5 peaks, of which the lowest in energy and the most prominent are 2.2 at 3.9 eV, 6.1 at 4.8 eV, 3.3 at 5.7 eV and 4.4 at 9.0 eV.", "Spin–orbit coupling, which is left out, narrows the least direct gap by 0.08 eV, and may move the onsets by as much."]}, "run_times": {"this_property": ["HSE06 single point (8 atoms, 32 k-points): 11 s on 16 vCPUs (Intel Xeon Platinum 8488C).", "r²SCAN+rVV10 single point with independent-particle optics (8 atoms, 75 k-points, 84 bands, k·p interpolation between the k-points): 26 s on 4 vCPUs (AMD EPYC).", "r²SCAN+rVV10 single point with independent-particle optics (8 atoms, 75 k-points, 1 k-point for the optics, 21 empty bands): 16 s on 4 vCPUs (AMD EPYC).", "Together these used 5.7 vCPU-minutes."]}}